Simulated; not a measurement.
{"formula": "CdZnTe2", "space_group": "I-42d", "property": "refractive index and optical absorption", "method": {"name": "r²SCAN+rVV10 by independent particles, moved to HSE06's gap, without excitons, local fields, phonons or spin–orbit coupling", "program": "our DFT code", "known_error": "In our tests on 54 crystals with direct gaps over 1.2 eV, it missed the refractive index measured below the gap by 3% on average, while Abbe numbers were about a quarter too high, and absorption near the edge was often only half the measured."}, "notes": ["The onsets share the error of HSE06's gap. In our tests on 150 semiconductors to which it gave 1 to 4 eV, HSE06 missed the measured gap by 0.3 eV on average, and was up to about 1 eV too narrow in ionic ones.", "The remaining notes are on the crystal's structure and ground state.", "Only estimates put some other structures of this formula higher, so one may still be lower. They rest partly on a stored DFT result in VASP's r²SCAN+rVV10, shifted by a fit to the scale of our DFT code's r²SCAN+rVV10, and partly on a structure that a learned potential relaxed, and DFT didn't.", "The gap in r²SCAN+rVV10 is typically 20 to 30% too narrow, by our tests.", "With spin–orbit coupling a gap in r²SCAN+rVV10 is usually too narrow, so it needn't be nearer the real one than the gap without."], "caution": "Some of these results are doubtful; see the notes after them.", "values": {"refractive_index_at_long_wavelengths": 2.71, "electronic_permittivity": 7.36, "refractive_index_at_589_nm": 3.07, "refractive_index_at_589_nm_by_polarisation": {"across c": 3.08, "along c": 3.06}, "birefringence_at_long_wavelengths": 0.019, "birefringence_at_589_nm": 0.029, "abbe_number": null, "onset_of_direct_absorption_at_1_per_μm_eV": 1.93, "onset_above_band_gap_eV": 0.05, "onset_of_direct_absorption_at_10_per_μm_eV": 3.04, "direct_absorption_at_589_nm_per_μm": 2.7, "efficiency_of_an_ideal_solar_cell_0.5_μm_thick_by_direct_absorption_percent": 23.3}, "structure": {"cell": {"a": 6.321, "c": 12.481}, "sites": [["Cd", "4a", 0, 0, 0], ["Zn", "4b", 0, 0, 0.5], ["Te", "8d", 0.2745, 0.25, 0.125]], "relaxed_in": "r²SCAN+rVV10", "starting_structure": "a calculated one from the Materials Project"}, "ground_state": {"method": "r²SCAN+rVV10", "program": "our DFT code", "energy_above_hull_meV_per_atom": 4, "magnetic_order": "none"}, "notes_on_the_results": {"notes": ["Every transition is moved up by 0.43 eV, which makes the least direct gap 1.88 eV, as in HSE06. That is also its band gap.", "The transition across r²SCAN+rVV10's least direct gap, at Γ, is allowed: its Kane energy 2|p|²/m is 14 eV, as a mean over polarisations (14 across c and 13 along c). That is summed over the 3 transitions within about 0.03 eV of the lowest.", "The polarisations' onsets lie close together: their spread, from where one reaches 1 per μm to where all do, is 0.02 eV.", "Up to 9 eV, the mean ε₂, smoothed, has peaks of 18 at 5.3 eV and 9.1 at 6.5 eV.", "Light of 589 nm lies above the direct gap, so the index there is the real part of a complex one, which we haven't tested and which can change fast with the wavelength. The mean index rises by 0.1295 from 656 to 486 nm, for an Abbe number of 16.0, which doesn't count, since the crystal absorbs at or near those wavelengths.", "Sunlight (AM1.5G) offers 17.4 mA/cm² above the band gap of 1.88 eV, of which a film 500 nm thick on a mirror, with no reflection at its front, absorbs 16.0. With only the radiative loss of a perfect absorber with that gap, a film's efficiency would be 23.3%.", "Spin–orbit coupling, which is left out, narrows the least direct gap by 0.30 eV, and may move the onsets by as much. The absorption at 589 nm could then be much stronger."]}, "run_times": {"this_property": ["Our DFT code, HSE06 single point (8 atoms, 75 k-points): 34 s on 16 vCPUs (AMD EPYC).", "Our DFT code, r²SCAN+rVV10 single point with independent-particle optics, 2 runs (8 atoms, 75 k-points): 44 s (1 k-point for the optics, 14 empty bands) and 80 s (44 empty bands) on 4 vCPUs (AMD EPYC).", "Together these used 17 vCPU-minutes."]}}